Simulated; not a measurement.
{"material": "CaMg₂ on AlGaN₂(10-10)", "family": "contacts to nitride semiconductors", "design": {"semiconductor": "AlGaN2", "face": "(10-10)", "contact": "CaMg2"}, "name": "CaMg₂ on AlGaN₂(10-10)", "semiconductor": "AlGaN2", "semiconductor_face": "(10-10)", "contact": "CaMg2", "contact_structure": "relaxed from COD 4313238", "contact_space_group": "P6_3/mmc", "spin": "none, so any magnetic order is left out", "terminating_element": null, "segregated_element": null, "method": "Periodic cells of alternating semiconductor and contact, each with two interfaces and its own orientation of the contact, which takes the strain. The learned potential PET-MAD chose each cell's endings and arrangement. Our DFT code then relaxed all but the semiconductor's middle in r²SCAN (PAW, 480 eV). A barrier joins r²SCAN's Fermi level to the bulk's HSE06 band edges through the electrostatic potential in that middle, with spin–orbit coupling in the valence edge. It is the named face's, and the interface energy is the mean of that face's and the opposite one's. The interface energy is against the bulk semiconductor and the strained contact, whose strain energy is the learned potential's, at the chemical potentials given, which are in the middle of any range that is left free, and against the pure element for any added atoms. That with no reservoir has each cell at the potentials that favour it least, of those that the two crystals allow with the difference between the two mixed elements held as given. A relaxation has settled once its forces are under 0.12 eV/Å and the next step promises under 0.03 eV, or once they are under 0.35 eV/Å and two steps have gained under 0.03 eV.", "check_against_measurements": {"summary": "This method failed its comparison with measurements on such contacts. Against published electron barriers of 13 contacts on GaN and AlN, it was 1.16 eV off (root mean square), though studies of n-type and p-type layers differ by more than that among themselves. Within one study, the difference between two contacts was 1.00 eV off, which is worse than the 0.42 eV of predicting none. AlGaN₂, BN, most compounds and interface energies are unchecked. That comparison came before the search was made to favour stoichiometric faces, and a rerun of most of its cases was still worse than predicting none. The calculated gaps of GaN and AlN are 3.15 and 5.61 eV, against a measured 3.43 (Liu et al., MRS Proceedings) and 6.02 (Physical Review B 82, 075208, 2010). So these values are this method's, and aren't known to be a real contact's.", "properties": {}}, "notes": ["this face is nonpolar, but the ordered crystal's two sides differ, so the barrier is one side's, and is rough, as the potential's slope in the semiconductor's middle is followed in a straight line to the face", "every interface is clean and at 0 K; the search lets the outer 3 to 4 Å of each crystal mix, which for a reactive metal can take up most or all of the contact, as that may be only 11 Å thick", "the search is short and can miss the lowest arrangement, and the barriers have no image lowering or band bending", "the k-mesh is shifted to leave out the zone's centre, so states at a band's very edge aren't sampled; a negative barrier means that the Fermi level lies in the band, and its size is rough", "VASP supplied the band edges' small steps from the k-mesh to the true extrema, and the spin–orbit shift", "the two mixed elements' chemical potentials differ as the energies of formation of AlN and GaN do, or as nearly as the contact allows", "in choosing the cells, any more or less N than a stoichiometric face has was priced at whichever end of the semiconductor's range of chemical potentials favours it least", "AlGaN₂ is an ordered crystal, which stands for the alloy with equal parts"], "caution": "Some of these results are doubtful; see the notes after them.", "electron_barrier_eV": 1.8, "hole_barrier_eV": 2.38, "hse06_band_gap_eV": 4.18, "interface_energy_J_per_m2": 0.22, "interface_energy_with_no_reservoir_J_per_m2": 0.55, "values_are": "means over the cells", "cells_without_a_result": 0, "barrier_standard_error_eV": 0.19, "barrier_standard_error_is": "from the 0.27 eV by which such a contact's cells usually scatter", "chemical_potentials_against_the_elements_eV": {"Al": -2.6, "Ga": -0.65, "N": -0.65, "Ca": -0.2, "Mg": -0.1}, "cells": [{"contact_face": "(0001)", "contact_strains_percent": [1.0, -5.5], "area_angstrom2": 32.1, "formula": "Al16Ca9Ga17Mg16N36", "electron_barrier_eV": 1.69, "hole_barrier_eV": 2.5, "interface_energy_J_per_m2": -0.13, "rough_electron_barrier_at_the_opposite_face_eV": 2.28, "k_mesh": [6, 6, 1], "largest_force_eV_per_angstrom": 0.114, "relaxation_settled": true, "thickest_mixed_layer_angstrom": 0.4, "contact_atoms": 25, "contact_atoms_over_3.6_angstrom_from_the_semiconductors": 18, "structure_from_the_learned_potential": {"lattice_angstrom": [[3.145, 5.098, 0.0], [-3.145, 5.098, 0.0], [1.532, -1.817, 44.697]], "species": ["Ca", "Mg", "Ca", "Ca", "Mg", "N", "N", "Mg", "Mg", "Ga", "Ga", "N", "N", "N", "N", "Al", "Al", "Ga", "Ga", "N", "N", "Al", "N", "Al", "N", "Ga", "N", "Ga", "N", "Al", "N", "Al", "N", "Ga", "N", "Ga", "N", "Al", "N", "Al", "N", "Ga", "N", "Ga", "N", "Al", "N", "Al", "N", "Ga", "N", "Ga", "N", "Al", "N", "Al", "N", "Ga", "N", "Ga", "N", "Al", "Al", "N", "N", "N", "N", "Ga", "Ga", "Al", "Al", "N", "N", "Ga", "N", "Mg", "N", "Ca", "Ca", "Mg", "Mg", "Mg", "Ca", "Mg", "Ca", "Mg", "Mg", "Mg", "Ca", "Mg", "Ca", "Mg", "Mg", "Mg"], "cartesian_positions_angstrom": [[-1.568, 7.251, -17.04], [-1.57, 3.899, -15.961], [1.575, 5.581, -15.537], [-1.576, 7.443, -13.292], [-1.577, 3.101, -13.036], [0.016, 8.081, -11.668], [-0.021, 2.986, -11.67], [-0.035, 10.09, -11.244], [0.03, 4.995, -11.244], [-1.575, 7.588, -10.471], [1.572, 7.548, -10.463], [-1.576, 5.713, -10.404], [1.57, 5.693, -10.324], [-1.573, 3.226, -8.685], [1.572, 3.213, -8.68], [-1.573, 5.129, -8.631], [1.573, 5.116, -8.591], [0.004, 7.642, -7.738], [-0.005, 2.544, -7.738], [-0.006, 5.683, -7.689], [0.005, 0.585, -7.689], [-0.002, 5.108, -5.893], [-0.0, 3.211, -5.918], [0.003, 0.01, -5.893], [-0.0, 8.308, -5.918], [-1.573, 2.55, -4.994], [1.573, 5.681, -4.994], [1.573, 2.55, -4.994], [-1.573, 5.681, -4.994], [1.573, 5.109, -3.178], [1.573, 3.217, -3.178], [-1.573, 5.109, -3.178], [-1.573, 3.217, -3.178], [0.0, 2.55, -2.27], [0.0, 0.584, -2.27], [0.0, 7.647, -2.27], [0.0, 5.681, -2.27], [0.0, 0.012, -0.454], [0.0, 8.314, -0.454], [0.0, 5.109, -0.454], [0.0, 3.217, -0.454], [1.573, 2.55, 0.454], [-1.573, 5.681, 0.454], [-1.573, 2.55, 0.454], [1.573, 5.681, 0.454], [-1.573, 5.109, 2.27], [-1.573, 3.217, 2.27], [1.573, 5.109, 2.27], [1.573, 3.217, 2.27], [0.0, 7.647, 3.178], [0.0, 5.681, 3.178], [0.0, 2.55, 3.178], [0.0, 0.584, 3.178], [0.0, 5.109, 4.994], [0.0, 3.217, 4.994], [0.0, 0.012, 4.994], [0.0, 8.314, 4.994], [-1.574, 2.556, 5.9], [1.571, 5.689, 5.902], [1.574, 2.551, 5.895], [-1.572, 5.684, 5.906], [1.569, 5.107, 7.695], [-1.569, 5.112, 7.706], [1.579, 3.213, 7.723], [-1.575, 3.219, 7.738], [-0.006, 0.592, 8.602], [0.003, 5.684, 8.628], [0.003, 2.558, 8.625], [0.002, 7.649, 8.645], [3.096, 5.091, 10.365], [0.038, 5.068, 10.412], [0.045, 3.204, 10.455], [-0.036, 8.322, 10.498], [-1.582, 7.574, 11.293], [-1.576, 5.612, 11.381], [1.598, 7.627, 11.411], [1.56, 5.587, 11.452], [-0.03, 10.175, 13.086], [-0.014, 5.452, 13.309], [1.507, 2.774, 15.255], [-1.583, 2.8, 15.32], [-0.055, 0.194, 16.1], [-0.044, 5.462, 17.429], [-0.037, 2.148, 18.214], [-0.03, 8.845, 18.968], [1.529, 6.327, 20.799], [-0.036, 3.8, 20.79], [-1.602, 6.332, 20.797], [-0.035, 8.871, 22.759], [-0.035, 2.066, 23.388], [-0.036, 5.451, 23.975], [-1.615, 2.891, 25.974], [1.542, 2.888, 25.974], [-0.035, 0.338, 25.984]]}, "structure_relaxed_in_r2scan": {"lattice_angstrom": [[3.145, 5.098, 0.0], [-3.145, 5.098, 0.0], [1.553, -1.84, 44.56]], "species": ["Ca", "Mg", "Ca", "Ca", "Mg", "N", "N", "Mg", "Mg", "Ga", "Ga", "N", "N", "N", "N", "Al", "Al", "Ga", "Ga", "N", "N", "Al", "N", "Al", "N", "Ga", "N", "Ga", "N", "Al", "N", "Al", "N", "Ga", "N", "Ga", "N", "Al", "N", "Al", "N", "Ga", "N", "Ga", "N", "Al", "N", "Al", "N", "Ga", "N", "Ga", "N", "Al", "N", "Al", "N", "Ga", "N", "Ga", "N", "Al", "Al", "N", "N", "N", "N", "Ga", "Ga", "Al", "Al", "N", "N", "Ga", "N", "Mg", "N", "Ca", "Ca", "Mg", "Mg", "Mg", "Ca", "Mg", "Ca", "Mg", "Mg", "Mg", "Ca", "Mg", "Ca", "Mg", "Mg", "Mg"], "cartesian_positions_angstrom": [[-1.582, 7.315, -16.967], [-1.575, 3.983, -15.938], [1.569, 5.659, -15.582], [-1.573, 7.544, -13.291], [-1.57, 3.062, -13.064], [0.023, 8.074, -11.67], [-0.022, 2.976, -11.668], [-0.021, 10.092, -11.253], [0.021, 4.994, -11.252], [-1.573, 7.587, -10.474], [1.573, 7.551, -10.464], [-1.573, 5.714, -10.39], [1.573, 5.69, -10.331], [-1.573, 3.221, -8.68], [1.573, 3.211, -8.679], [-1.573, 5.123, -8.625], [1.573, 5.112, -8.595], [0.004, 7.638, -7.739], [-0.004, 2.541, -7.739], [-0.004, 5.682, -7.689], [0.004, 0.585, -7.689], [-0.002, 5.107, -5.894], [0.0, 3.211, -5.917], [0.002, 0.01, -5.894], [-0.0, 8.308, -5.917], [-1.573, 2.55, -4.994], [1.573, 5.681, -4.994], [1.573, 2.55, -4.994], [-1.573, 5.681, -4.994], [1.573, 5.109, -3.178], [1.573, 3.217, -3.178], [-1.573, 5.109, -3.178], [-1.573, 3.217, -3.178], [0.0, 2.55, -2.27], [0.0, 0.584, -2.27], [0.0, 7.647, -2.27], [0.0, 5.681, -2.27], [0.0, 0.012, -0.454], [0.0, 8.314, -0.454], [0.0, 5.109, -0.454], [0.0, 3.217, -0.454], [1.573, 2.55, 0.454], [-1.573, 5.681, 0.454], [-1.573, 2.55, 0.454], [1.573, 5.681, 0.454], [-1.573, 5.109, 2.27], [-1.573, 3.217, 2.27], [1.573, 5.109, 2.27], [1.573, 3.217, 2.27], [0.0, 7.647, 3.178], [0.0, 5.681, 3.178], [0.0, 2.55, 3.178], [0.0, 0.584, 3.178], [0.0, 5.109, 4.994], [0.0, 3.217, 4.994], [0.0, 0.012, 4.994], [0.0, 8.314, 4.994], [-1.574, 2.555, 5.907], [1.571, 5.689, 5.899], [1.574, 2.549, 5.898], [-1.571, 5.682, 5.904], [1.57, 5.105, 7.698], [-1.567, 5.106, 7.711], [1.581, 3.21, 7.716], [-1.572, 3.212, 7.743], [-0.003, 0.59, 8.598], [0.006, 5.681, 8.625], [0.014, 2.554, 8.638], [-0.004, 7.646, 8.657], [3.107, 5.091, 10.368], [0.038, 5.064, 10.418], [0.07, 3.2, 10.454], [-0.045, 8.325, 10.486], [-1.572, 7.594, 11.381], [-1.568, 5.595, 11.381], [1.598, 7.634, 11.372], [1.565, 5.596, 11.452], [-0.023, 10.199, 13.087], [-0.004, 5.478, 13.294], [1.482, 2.79, 15.196], [-1.607, 2.825, 15.398], [-0.092, 0.2, 16.128], [-0.077, 5.457, 17.432], [-0.069, 2.13, 18.234], [-0.048, 8.853, 18.987], [1.517, 6.337, 20.8], [-0.051, 3.82, 20.776], [-1.614, 6.339, 20.783], [-0.039, 8.9, 22.744], [-0.038, 2.097, 23.352], [-0.037, 5.475, 23.928], [-1.612, 2.926, 25.899], [1.545, 2.926, 25.901], [-0.034, 0.36, 25.891]]}}, {"contact_face": "(10-10)", "contact_strains_percent": [1.0, 0.9], "area_angstrom2": 64.1, "formula": "Al32Ca14Ga34Mg18N66", "electron_barrier_eV": 1.92, "hole_barrier_eV": 2.27, "interface_energy_J_per_m2": 0.56, "rough_electron_barrier_at_the_opposite_face_eV": 1.16, "k_mesh": [4, 4, 1], "largest_force_eV_per_angstrom": 0.162, "relaxation_settled": true, "thickest_mixed_layer_angstrom": 3.2, "contact_atoms": 32, "contact_atoms_over_3.6_angstrom_from_the_semiconductors": 13, "structure_from_the_learned_potential": {"lattice_angstrom": [[6.291, 0.0, 0.0], [0.0, 10.195, 0.0], [1.999, -3.121, 36.736]], "species": ["Mg", "Mg", "Ca", "Ca", "Mg", "Ca", "Ga", "Ga", "N", "Ca", "N", "Ca", "Ca", "Mg", "N", "Al", "Al", "Al", "N", "N", "N", "Al", "N", "N", "N", "Ga", "N", "Ga", "Ga", "Ga", "Al", "N", "Al", "N", "Al", "N", "Al", "N", "Ga", "N", "Ga", "N", "Ga", "N", "Ga", "N", "Al", "N", "Al", "N", "Al", "N", "Al", "N", "Ga", "N", "Ga", "N", "Ga", "N", "Ga", "N", "Al", "N", "Al", "N", "Al", "N", "Al", "N", "Ga", "N", "Ga", "N", "Ga", "N", "Ga", "N", "Al", "N", "Al", "N", "Al", "N", "Al", "N", "Ga", "N", "Ga", "N", "Ga", "N", "Ga", "N", "Al", "N", "Al", "N", "Al", "N", "Al", "N", "Ga", "N", "Ga", "N", "Ga", "N", "Ga", "N", "Al", "Al", "Al", "Al", "N", "N", "N", "N", "N", "N", "N", "N", "Ga", "Ga", "Ga", "Ga", "Al", "Al", "Al", "Al", "N", "N", "N", "N", "Ga", "N", "N", "N", "N", "Mg", "Ga", "Ga", "Ca", "Ca", "Ca", "Ca", "Mg", "Ga", "Mg", "Mg", "Mg", "Mg", "Mg", "Mg", "Ca", "Ca", "Mg", "Mg", "Ca", "Ca", "Mg", "Mg", "Mg", "Mg"], "cartesian_positions_angstrom": [[4.884, 5.96, -14.408], [1.833, 5.948, -14.379], [3.435, 9.166, -13.752], [3.333, 2.652, -13.577], [0.398, 0.792, -13.524], [0.122, 4.51, -11.681], [3.27, 5.03, -11.583], [2.146, 0.316, -11.362], [4.762, 5.777, -10.558], [0.115, 7.526, -10.588], [1.716, 5.731, -10.533], [5.638, 1.442, -10.427], [3.199, 7.63, -10.395], [2.716, 2.693, -10.292], [4.669, 3.118, -8.851], [4.721, 5.078, -8.786], [1.612, 5.115, -8.727], [1.614, 10.117, -8.677], [1.581, 3.208, -8.689], [4.728, 8.259, -8.657], [1.587, 8.247, -8.641], [4.672, 9.977, -8.153], [6.284, 0.6, -7.795], [0.002, 5.635, -7.788], [3.177, 5.64, -7.749], [-0.007, 2.627, -7.78], [3.11, 0.581, -7.657], [3.156, 2.572, -7.693], [0.028, 7.589, -7.692], [3.122, 7.577, -7.644], [3.121, 0.005, -5.831], [3.151, 8.317, -5.893], [3.152, 5.098, -5.906], [3.15, 3.207, -5.904], [0.024, 0.02, -5.877], [-0.003, 8.323, -5.92], [-0.001, 5.097, -5.924], [-0.008, 3.196, -5.943], [1.573, 7.647, -4.994], [1.573, 5.681, -4.994], [1.573, 2.55, -4.994], [1.573, 0.584, -4.994], [4.718, 7.647, -4.994], [4.718, 5.681, -4.994], [4.718, 2.55, -4.994], [4.718, 0.584, -4.994], [4.718, 0.012, -3.178], [4.718, 8.314, -3.178], [4.718, 5.109, -3.178], [4.718, 3.217, -3.178], [1.573, 0.012, -3.178], [1.573, 8.314, -3.178], [1.573, 5.109, -3.178], [1.573, 3.217, -3.178], [3.145, 7.647, -2.27], [3.145, 5.681, -2.27], [3.145, 2.55, -2.27], [3.145, 0.584, -2.27], [0.0, 7.647, -2.27], [0.0, 5.681, -2.27], [0.0, 2.55, -2.27], [0.0, 0.584, -2.27], [0.0, 0.012, -0.454], [0.0, 8.314, -0.454], [0.0, 5.109, -0.454], [0.0, 3.217, -0.454], [3.145, 0.012, -0.454], [3.145, 8.314, -0.454], [3.145, 5.109, -0.454], [3.145, 3.217, -0.454], [4.718, 7.647, 0.454], [4.718, 5.681, 0.454], [4.718, 2.55, 0.454], [4.718, 0.584, 0.454], [1.573, 7.647, 0.454], [1.573, 5.681, 0.454], [1.573, 2.55, 0.454], [1.573, 0.584, 0.454], [1.573, 0.012, 2.27], [1.573, 8.314, 2.27], [1.573, 5.109, 2.27], [1.573, 3.217, 2.27], [4.718, 0.012, 2.27], [4.718, 8.314, 2.27], [4.718, 5.109, 2.27], [4.718, 3.217, 2.27], [0.0, 7.647, 3.178], [0.0, 5.681, 3.178], [0.0, 2.55, 3.178], [0.0, 0.584, 3.178], [3.145, 7.647, 3.178], [3.145, 5.681, 3.178], [3.145, 2.55, 3.178], [3.145, 0.584, 3.178], [3.145, 0.012, 4.994], [3.145, 8.314, 4.994], [3.145, 5.109, 4.994], [3.145, 3.217, 4.994], [0.0, 0.012, 4.994], [0.0, 8.314, 4.994], [0.0, 5.109, 4.994], [0.0, 3.217, 4.994], [1.572, 7.652, 5.9], [1.573, 5.686, 5.9], [1.574, 2.554, 5.901], [1.573, 0.591, 5.897], [4.719, 7.648, 5.896], [4.718, 5.683, 5.903], [4.718, 2.556, 5.901], [4.716, 0.592, 5.894], [4.712, 10.202, 7.684], [1.576, 10.205, 7.688], [1.576, 5.112, 7.696], [4.717, 5.116, 7.703], [4.72, 8.31, 7.722], [1.571, 8.312, 7.739], [4.717, 3.222, 7.745], [1.576, 3.217, 7.746], [6.289, 0.596, 8.578], [3.143, 0.592, 8.597], [0.005, 5.688, 8.608], [3.142, 5.682, 8.613], [6.288, 2.55, 8.631], [3.149, 7.654, 8.64], [3.151, 2.546, 8.644], [6.289, 7.659, 8.65], [6.266, 10.2, 10.334], [0.028, 5.086, 10.372], [3.162, 10.187, 10.374], [3.126, 5.094, 10.394], [3.186, 8.328, 10.46], [0.001, 3.188, 10.504], [6.251, 8.34, 10.496], [3.15, 3.191, 10.523], [4.704, 7.606, 11.324], [4.718, 5.644, 11.342], [4.708, 0.569, 11.349], [1.567, 0.538, 11.352], [1.575, 5.575, 11.414], [1.595, 7.643, 11.433], [1.57, 2.514, 11.408], [4.727, 2.546, 11.483], [6.249, 10.283, 13.066], [6.276, 5.348, 13.106], [3.107, 5.172, 13.249], [3.097, 0.392, 13.266], [5.021, 2.765, 14.428], [1.595, 2.786, 14.498], [4.2, 7.883, 14.894], [1.018, 7.871, 15.105], [5.425, 0.235, 16.164], [5.401, 5.344, 16.177], [0.49, 2.794, 17.008], [3.564, 2.792, 16.886], [2.294, 9.847, 17.669], [2.291, 5.942, 17.672], [5.508, 7.894, 17.795], [2.187, 2.782, 19.597], [5.36, 0.859, 19.63], [5.357, 4.7, 19.606], [0.717, 7.909, 20.488], [3.845, 7.905, 20.41], [2.22, 0.276, 21.441], [2.249, 5.328, 21.359]]}, "structure_relaxed_in_r2scan": {"lattice_angstrom": [[6.291, 0.0, 0.0], [0.0, 10.195, 0.0], [1.901, -3.213, 36.837]], "species": ["Mg", "Mg", "Ca", "Ca", "Mg", "Ca", "Ga", "Ga", "N", "Ca", "N", "Ca", "Ca", "Mg", "N", "Al", "Al", "Al", "N", "N", "N", "Al", "N", "N", "N", "Ga", "N", "Ga", "Ga", "Ga", "Al", "N", "Al", "N", "Al", "N", "Al", "N", "Ga", "N", "Ga", "N", "Ga", "N", "Ga", "N", "Al", "N", "Al", "N", "Al", "N", "Al", "N", "Ga", "N", "Ga", "N", "Ga", "N", "Ga", "N", "Al", "N", "Al", "N", "Al", "N", "Al", "N", "Ga", "N", "Ga", "N", "Ga", "N", "Ga", "N", "Al", "N", "Al", "N", "Al", "N", "Al", "N", "Ga", "N", "Ga", "N", "Ga", "N", "Ga", "N", "Al", "N", "Al", "N", "Al", "N", "Al", "N", "Ga", "N", "Ga", "N", "Ga", "N", "Ga", "N", "Al", "Al", "Al", "Al", "N", "N", "N", "N", "N", "N", "N", "N", "Ga", "Ga", "Ga", "Ga", "Al", "Al", "Al", "Al", "N", "N", "N", "N", "Ga", "N", "N", "N", "N", "Mg", "Ga", "Ga", "Ca", "Ca", "Ca", "Ca", "Mg", "Ga", "Mg", "Mg", "Mg", "Mg", "Mg", "Mg", "Ca", "Ca", "Mg", "Mg", "Ca", "Ca", "Mg", "Mg", "Mg", "Mg"], "cartesian_positions_angstrom": [[4.952, 6.068, -14.566], [1.896, 6.011, -14.481], [3.516, 9.211, -13.764], [3.426, 2.753, -13.615], [0.49, 0.877, -13.554], [0.136, 4.729, -11.838], [3.309, 5.03, -11.575], [2.341, 0.254, -11.27], [4.803, 5.811, -10.53], [0.139, 7.594, -10.538], [1.733, 5.762, -10.532], [6.015, 1.728, -10.432], [3.234, 7.608, -10.396], [2.922, 2.672, -10.285], [4.673, 3.15, -8.797], [4.739, 5.102, -8.78], [1.612, 5.116, -8.758], [1.619, 10.125, -8.646], [1.58, 3.19, -8.736], [4.723, 8.269, -8.607], [1.583, 8.258, -8.61], [4.615, 10.086, -8.473], [6.264, 0.613, -7.823], [0.019, 5.646, -7.773], [3.176, 5.648, -7.746], [-0.009, 2.632, -7.761], [3.104, 0.588, -7.636], [3.142, 2.565, -7.69], [0.011, 7.615, -7.678], [3.138, 7.598, -7.643], [3.135, 0.0, -5.856], [3.147, 8.309, -5.866], [3.151, 5.107, -5.925], [3.146, 3.215, -5.892], [0.003, 0.024, -5.925], [0.0, 8.324, -5.888], [0.002, 5.108, -5.937], [-0.003, 3.204, -5.923], [1.573, 7.647, -4.994], [1.573, 5.681, -4.994], [1.573, 2.55, -4.994], [1.573, 0.584, -4.994], [4.718, 7.647, -4.994], [4.718, 5.681, -4.994], [4.718, 2.55, -4.994], [4.718, 0.584, -4.994], [4.718, 0.012, -3.178], [4.718, 8.314, -3.178], [4.718, 5.109, -3.178], [4.718, 3.217, -3.178], [1.573, 0.012, -3.178], [1.573, 8.314, -3.178], [1.573, 5.109, -3.178], [1.573, 3.217, -3.178], [3.145, 7.647, -2.27], [3.145, 5.681, -2.27], [3.145, 2.55, -2.27], [3.145, 0.584, -2.27], [0.0, 7.647, -2.27], [0.0, 5.681, -2.27], [0.0, 2.55, -2.27], [0.0, 0.584, -2.27], [0.0, 0.012, -0.454], [0.0, 8.314, -0.454], [0.0, 5.109, -0.454], [0.0, 3.217, -0.454], [3.145, 0.012, -0.454], [3.145, 8.314, -0.454], [3.145, 5.109, -0.454], [3.145, 3.217, -0.454], [4.718, 7.647, 0.454], [4.718, 5.681, 0.454], [4.718, 2.55, 0.454], [4.718, 0.584, 0.454], [1.573, 7.647, 0.454], [1.573, 5.681, 0.454], [1.573, 2.55, 0.454], [1.573, 0.584, 0.454], [1.573, 0.012, 2.27], [1.573, 8.314, 2.27], [1.573, 5.109, 2.27], [1.573, 3.217, 2.27], [4.718, 0.012, 2.27], [4.718, 8.314, 2.27], [4.718, 5.109, 2.27], [4.718, 3.217, 2.27], [0.0, 7.647, 3.178], [0.0, 5.681, 3.178], [0.0, 2.55, 3.178], [0.0, 0.584, 3.178], [3.145, 7.647, 3.178], [3.145, 5.681, 3.178], [3.145, 2.55, 3.178], [3.145, 0.584, 3.178], [3.145, 0.012, 4.994], [3.145, 8.314, 4.994], [3.145, 5.109, 4.994], [3.145, 3.217, 4.994], [0.0, 0.012, 4.994], [0.0, 8.314, 4.994], [0.0, 5.109, 4.994], [0.0, 3.217, 4.994], [1.57, 7.654, 5.919], [1.572, 5.69, 5.886], [1.575, 2.555, 5.917], [1.574, 0.593, 5.887], [4.722, 7.649, 5.908], [4.719, 5.686, 5.888], [4.717, 2.557, 5.916], [4.716, 0.596, 5.885], [4.712, 10.21, 7.692], [1.58, 10.212, 7.698], [1.576, 5.122, 7.696], [4.721, 5.123, 7.703], [4.73, 8.318, 7.711], [1.569, 8.319, 7.738], [4.717, 3.227, 7.738], [1.58, 3.225, 7.739], [6.291, 0.609, 8.561], [3.146, 0.605, 8.593], [0.007, 5.704, 8.59], [3.145, 5.698, 8.58], [6.29, 2.56, 8.648], [3.162, 7.667, 8.649], [3.152, 2.558, 8.679], [6.283, 7.676, 8.693], [6.266, 10.231, 10.334], [0.02, 5.098, 10.368], [3.169, 10.193, 10.391], [3.139, 5.131, 10.372], [3.212, 8.337, 10.431], [0.003, 3.2, 10.484], [6.246, 8.367, 10.517], [3.155, 3.225, 10.526], [4.687, 7.647, 11.458], [4.724, 5.657, 11.309], [4.714, 0.601, 11.335], [1.57, 0.558, 11.346], [1.579, 5.591, 11.384], [1.622, 7.641, 11.387], [1.558, 2.545, 11.437], [4.748, 2.587, 11.546], [6.238, 10.128, 13.031], [6.288, 5.419, 13.098], [3.137, 4.922, 13.148], [3.105, 0.589, 13.256], [5.145, 2.755, 14.418], [1.582, 2.802, 14.619], [4.166, 7.85, 14.615], [0.985, 7.851, 15.232], [5.324, 0.248, 16.151], [5.279, 5.282, 16.163], [0.386, 2.772, 17.048], [3.496, 2.744, 16.75], [2.201, 9.844, 17.744], [2.197, 5.849, 17.693], [5.411, 7.862, 17.754], [2.152, 2.762, 19.544], [5.291, 0.843, 19.628], [5.3, 4.696, 19.598], [0.68, 7.893, 20.531], [3.798, 7.875, 20.448], [2.186, 0.272, 21.451], [2.215, 5.314, 21.355]]}}], "notes_on_the_results": {"notes": ["in cell 1 the two interfaces together hold much more N than the semiconductor's formula gives, as the search could add and remove atoms; a real contact with less N to draw on could have another barrier", "in 1 of its 2 cells the two crystals have mixed, so the interface isn't abrupt: the barrier there is that of the mixed layer found, and not of the contact's own crystal and face, and the interface energy includes the heat of that reaction, as far as this thin cell and short search let it go", "the search could add or remove atoms at the chemical potentials given, as if from a reservoir, and the interface energy includes what that gained; had the two crystals been their only source, with pure elements left over or the alloy's proportions shifted, the same cells would give 0.55 J/m², or less if those elements reacted in turn"]}, "run_times": ["structure search with the learned potential PET-MAD, 2 runs (94 to 164 atoms): 538 to 593 s each on 16 vCPUs (AMD EPYC, Intel Xeon).", "r²SCAN relaxation in our DFT code, 2 runs (94 to 164 atoms): 149 to 262 s each on 16 vCPUs (AMD EPYC).", "r²SCAN single point in our DFT code (94 atoms): 417 s on 16 vCPUs (Intel Xeon).", "r²SCAN single point in our DFT code (164 atoms): 223 s on 16 vCPUs (Intel Xeon)."]}